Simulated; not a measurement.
{"formula": "La3Sc2Se7", "space_group": "C2/m", "property": "optical response and colour of a metal", "method": {"name": "r²SCAN+rVV10", "program": "dft", "known_error": "In our tests on 21 metals, its reflectance near 633 nm missed the measured one by 4 percentage points in the median, but by 19 to 28 in copper, TiN and AuAl₂, and in an earlier test by 38 in VN."}, "notes": ["The spectrum is that of independent particles, without local fields or spin–orbit coupling. The free electrons' damping isn't calculated, but taken as 0.1 eV. The transitions between bands are smeared by 0.1 eV, and their lifetimes, which would smooth peaks and dips, are left out.", "A reflectance is a flat surface's at normal incidence, and the colour is that of its mirror reflection in daylight. They and ε are means over polarisations. The film is free-standing and has that mean ε, and the sunlight is AM1.5G. The sphere is far smaller than the wavelength, and a value for a range is a mean over photon energy.", "r²SCAN+rVV10 misplaces the f levels of La, so the transitions from or to them are unreliable.", "The lowest plasmon is taken as the first energy at which ε₁ rises through zero with an ε₂ under 2, or under 5 if that zero is sharp. The strongest peak of energy loss can lie far higher. Over 8 eV ε₁ often grazes zero, so the plasmon can be many eV wide, and another zero could have counted. Its energy hasn't been tested against measurement."], "structure": {"cell": {"a": 13.148, "b": 4.06, "c": 12.274, "beta": 106.1}, "sites": [["La", "2a", 0, 0, 0], ["La", "4i", 0.3084, 0, 0.216], ["Sc", "4i", 0.1122, 0, 0.4344], ["Se", "2d", 0, 0.5, 0.5], ["Se", "4i", 0.0222, 0, 0.7687], ["Se", "4i", 0.2687, 0, 0.6307], ["Se", "4i", 0.332, 0, 0.9407]], "relaxed_in": "r²SCAN+rVV10", "starting_structure": "a calculated one, made by putting other elements into a structure from the Materials Project or the Crystallography Open Database and relaxing it with the learned potential PET-OMat"}, "values": {"unscreened_plasma_energy_of_free_electrons_eV": 1.77, "least_unscreened_plasma_energy_over_polarisations_eV": 0.67, "polarisation_of_plasmon_and_onset": "in the direction in which the crystal conducts best", "lowest_plasmon_eV": 16.02, "interband_onset_eV": 0.69, "reflectance_percent": {"450 nm": 31, "550 nm": 25, "633 nm": 22, "650 nm": 22}, "permittivity_at_633_nm": {"ε1": 7.8, "ε2": 0.53}, "interband_ε2": {"0.5 eV": 4.5, "0.75 eV": 5.4, "1 eV": 4.7, "1.25 eV": 2.3, "1.5 eV": 0.7, "2 eV": 0.5, "3 eV": 5.6, "5 eV": 9.1}, "colour_CIELAB": {"L*": 57, "a*": -1, "b*": -9, "C*": 9}, "sunlight_absorbed_by_an_opaque_piece_percent": 75, "daylight_through_a_10_nm_film_percent": 77, "width_of_hyperbolic_range_eV": 0.41, "absorption_of_a_small_sphere_in_water_um2_per_um3": {"400 to 700 nm": 2.5, "700 to 1350 nm": 4.0}, "mean_interband_ε2_from_800_to_2500_nm": 3.6}, "ground_state": {"method": "r²SCAN+rVV10", "program": "dft", "energy_above_hull_meV_per_atom": 37, "magnetic_order": "none"}, "notes_on_the_results": {"notes": ["The free electrons' plasma energy is 1.77 eV (2.7 along b, 1.3 at 3° from a and 0.7 nearly perpendicular to the ab plane). The plasmon is given for light polarised in the direction in which the crystal conducts best. That polarisation's ε₁ first rises through zero at 0.92 eV, but with an ε₂ of 2.1 that is too damped to count as a plasmon. With such a loss a zero counts only if its width is under a fifth of its energy, and this one's width is 0.25 eV, which depends on the assumed damping. The lowest zero that is sharp, or has little loss, is the plasmon at 16.02 eV.", "Up to 8 eV, the mean ε₂ of the transitions between bands has local peaks of 5.4 at 0.8 eV and 9.9 at 3.7 eV. For light polarised in the direction in which the crystal conducts best, the ε₂ of the transitions between bands first reaches 1 at 0.69 eV. A clear window, in which it stays under 1 just above the plasmon, is looked for only where the plasmon lies under 5 eV.", "At 633 nm, depending on the polarisation, the reflectance runs from 20 to 25%, a contrast of 5 points.", "Between 0.5 and 5 eV, a small sphere of it in water absorbs with its most prominent peak at 0.77 eV, where its cross-section for each volume is 13 μm² per μm³ and ε is −3.1 + 2.7i for the polarisation that absorbs most. By 5 eV that cross-section has risen further, to 37. The sphere's plasmon needs ε₁ near −3.5 and a small ε₂.", "From 0.37 eV to 0.78 eV the crystal is hyperbolic: ε₁ is negative for one polarisation and positive for another, and in both larger in size than ε₂. The loss matters least at 0.44 eV, where ε is −26 + 8.2i along b and 9.9 + 3.9i at 46° from c. Its lower end is set by the positive ε₁, and just beyond it ε is 8.1 + 9.2i perpendicular to the ab plane. Its upper end is set by the negative ε₁, and just beyond it ε is −2.6 + 2.6i along b."]}, "run_times": {"this_property": ["r²SCAN+rVV10 single point with independent-particle optics (12 atoms, 225 k-points, 218 bands, k·p interpolation between the k-points): 75 s on 16 vCPUs (AMD EPYC)."]}}